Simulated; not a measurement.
{"formula": "C18H12Br5Fe2N6S6", "space_group": "R3", "property": "band gap and magnetic moments under pressure", "method": {"name": "r²SCAN+rVV10, from cells of slightly less and more volume with the shape and atoms relaxed, at 0 K", "program": "dft", "known_error": "In our tests of r²SCAN on nine mostly stiff crystals without moments, the gap's dE/d ln V was on average 1.0 eV from the measured one and its dE/dP 7 meV per GPa, though a soft crystal's error per GPa can be many times that, and those tests say nothing of a magnet's slopes."}, "notes": ["Its molecules, chains or layers are only weakly bound to one another, so the modulus, and any slope per GPa, is rough.", "The remaining notes are on the crystal's structure and ground state.", "Without a U, the gap in r²SCAN+rVV10 of a compound with moments on an open d shell can be several times too narrow.", "r²SCAN+rVV10 can choose the wrong magnetic order, or give one to a crystal that really has none."], "caution": "Some of these results are doubtful; see the notes after them.", "values": {"gap_slope_with_pressure_meV_per_GPa": -70.6, "gap_slope_with_log_volume_eV": 0.97, "least_direct_gap_slope_with_log_volume_eV": 0.94, "log_moment_slope_with_log_volume": 0.0, "hydrostatic_bulk_modulus_GPa": 13.7}, "structure": {"cell": {"a": 11.999, "c": 17.601}, "sites": [["Fe", "3a", 0, 0, 0.0009], ["Fe", "3a", 0, 0, 0.3571], ["C", "9b", 0.0038, 0.1733, 0.4819], ["C", "9b", 0.0446, 0.7085, 0.2706], ["C", "9b", 0.055, 0.8045, 0.3171], ["C", "9b", 0.066, 0.5402, 0.0527], ["C", "9b", 0.1702, 0.3745, 0.4276], ["C", "9b", 0.195, 0.1126, 0.232], ["N", "9b", 0.0449, 0.1531, 0.4171], ["N", "9b", 0.1417, 0.1233, 0.2948], ["H", "9b", 0.0145, 0.7728, 0.6104], ["H", "9b", 0.165, 0.0671, 0.5174], ["H", "9b", 0.1665, 0.0228, 0.2032], ["H", "9b", 0.1929, 0.098, 0.7474], ["S", "9b", 0.0019, 0.4146, 0.1751], ["S", "9b", 0.0779, 0.7243, 0.864], ["Br", "3a", 0, 0, 0.6458], ["Br", "3a", 0, 0, 0.8677], ["Br", "9b", 0.0399, 0.2021, 0.0426]], "relaxed_in": "r²SCAN+rVV10", "starting_structure": "a measured one from the Crystallography Open Database"}, "ground_state": {"method": "r²SCAN+rVV10", "program": "dft", "energy_above_hull_meV_per_atom": 238, "band_gap_eV": 0.78, "magnetic_order": "ferromagnetic", "kind_of_order_is_decided_in_this_method": false}, "notes_on_the_results": {"notes": ["With 2% less and more volume (steps of 0.02 in ln V), and the shape and atoms relaxed, in the same magnetic order, the pressure changes by +0.30 and −0.25 GPa, which is a bulk modulus of 13.7 GPa. Each 1% of volume changes a by 0.28% and c by 0.43%.", "The r²SCAN+rVV10 gap changes by −18 meV when squeezed and by +21 meV when stretched, so dE/d ln V is 0.97 eV and dE/dP is −70.6 meV per GPa.", "The least direct gap changes by −17 meV when squeezed and by +20 meV when stretched, so its dE/d ln V is 0.94 eV and its dE/dP is −68.4 meV per GPa.", "The integral of the spin density's size, which is 0.10 μB per atom, changes by 0.00% when squeezed and by 0.00% when stretched, so d ln m/d ln V is 0.00. The net moment doesn't change.", "A slope of under 1 eV in the volume is within the method's error, so even its sign is unsure.", "The remaining notes are on the crystal's structure and ground state.", "The magnetic order is undecided, since the lowest states are too close to rank with confidence. The spins lie 9.1 Å or more apart and hardly couple, so they would be paramagnetic at all but the lowest temperatures."]}, "run_times": {"this_property": ["r²SCAN+rVV10 relaxation in a fixed cell, 7 runs (49 atoms, 4×4×4 k-mesh, spin-polarised): from 95 s (5 steps) to 4.5 min (8 steps) on 16 vCPUs (Intel Xeon), summing to 16 min.", "r²SCAN+rVV10 single point with band energies, 3 runs (49 atoms, 4×4×4 k-mesh, bands at 8 k-points, spin-polarised): 42 to 61 s each on 16 vCPUs (Intel Xeon), summing to 2.6 min.", "Together these used 5.0 vCPU-hours."]}}